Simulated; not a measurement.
{"formula": "Na4NiCr3Se8", "space_group": "R-3m", "property": "orbital make-up of the electronic states", "method": {"name": "r²SCAN, with Löwdin's projections of the states", "program": "our DFT code", "known_error": "In our tests on 61 crystals, our DFT code and VASP agreed within 0.05 eV on a centre and 1 point on a share nine times in ten, but another choice of orbitals often changes a share by 10 to 60% of itself, and typically moves a centre by 0.1 eV, or by 0.3 for an early metal's d and 0.7 for a metal's p."}, "notes": ["Our DFT code projects the states on free atoms' orbitals, made orthogonal by Löwdin's method, and our own script averages over energy, so counts and shares are approximate.", "A shell's centre is the mean energy of the middle 80% of its filled states, over all its element's atoms, and its marks are the means around their 10% and 90% points. Its count includes its share of the bonds, so a formally empty shell has one too.", "Energies are from the Fermi level, and states are counted down to −12 eV, or −17 for Cr 3d and Se 4p. A shell may have gaps between its marks, so its centre is a mean and needn't be a level. Weight in a distant band can pull a mark far out, and the centre too.", "Densities of states are of both spins, and are converged to about 5%, except beside narrow peaks and in dips. Those at the Fermi level are averaged over about 0.1 eV, so beside a steep edge they take in its tail.", "The rest of the states lies in shells that aren't named, such as most elements' outer s, or in no orbital, as between the atoms. Most metals' empty p shells aren't projected on, so their neighbours' counts and shares take in part of that weight.", "These states are calculated without spin–orbit coupling, which would split Se 4p.", "The remaining notes are on the crystal's structure and ground state.", "Without a U, r²SCAN can turn an insulating sulfide or selenide with moments into a metal, as r²SCAN did GaV₄S₈ in our tests, though most such metals had no gap in HSE06 either.", "r²SCAN can give a metal moments that are too large, or that the real one lacks, and can choose the wrong order."], "caution": "The crystal's structure or ground state is in some doubt; see the notes after the results.", "structure": {"cell": {"a": 7.47, "c": 20.306}, "sites": [["Na", "3a", 0, 0, 0], ["Na", "9e", 0.5, 0, 0], ["Ni", "3b", 0, 0, 0.5], ["Cr", "9d", 0.5, 0, 0.5], ["Se", "6c", 0, 0, 0.2347], ["Se", "18h", 0.1647, 0.8353, 0.5661]], "relaxed_in": "r²SCAN", "starting_structure": "a calculated one from the Alexandria database"}, "values": {"filled_shells": {"Ni 3d": {"electrons_per_atom": 8.5, "centre_eV": -2.35, "lower_mark_eV": -4.0, "upper_mark_eV": -1.2}, "Cr 3d": {"electrons_per_atom": 4.7, "centre_eV": -2.16, "lower_mark_eV": -4.6, "upper_mark_eV": -1.0}, "Se 4p": {"electrons_per_atom": 4.8, "centre_eV": -2.74, "lower_mark_eV": -4.6, "upper_mark_eV": -0.9}}, "states_at_the_fermi_level_per_eV_per_atom": 0.13, "mean_states_per_eV_per_atom_in_ranges_from_the_fermi_level": {"−1.5 to 0 eV": 0.62, "−0.3 to 0 eV": 0.2, "0 to 0.3 eV": 0.19, "0 to 1.5 eV": 0.18}, "shares_at_the_fermi_level_percent": {"Se 4p": 70, "Ni 3d": 21, "Cr 3d": 6, "the rest": 4}, "states_at_the_fermi_level_per_eV_per_atom_of_its_element": {"Ni 3d": 0.42, "Cr 3d": 0.039, "Se 4p": 0.18}}, "ground_state": {"method": "r²SCAN", "program": "our DFT code", "energy_above_hull_meV_per_atom": 21, "magnetic_order": "ferrimagnetic", "kind_of_order_is_decided_in_this_method": false}, "notes_on_the_results": {"notes": ["Within 1.5 eV of the Fermi level the density of states, per eV and atom and averaged over about 0.1 eV, is highest (1.28) at the lower end of that range. Within 1.5 eV of the Fermi level it is lowest (0.004) at +0.55 eV.", "The remaining notes are on the crystal's structure and ground state.", "The magnetic order is undecided, since the lowest states are too close to rank with confidence."]}, "run_times": {"this_property": ["Our DFT code, r²SCAN single point with density of states (16 atoms, 6×6×6 k-mesh, 11×11×11 k-mesh for the density of states, spin-polarised): 3.3 min on 16 vCPUs (Intel Xeon)."]}}